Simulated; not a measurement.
{"step": "Cu(hfac)(cod)* → Cu(CF3C(O)CC(CF3)O)(cod)* + H*", "abbreviations": {"cod": "1,5-cyclooctadiene, C8H12", "hfac": "hexafluoroacetylacetonate, C5HO2F6"}, "face": "η₂-CuAl(001)", "about": "Part of a network of reactions for the thermal atomic layer deposition of CuAl on itself. The slab was cut from the crystal at rev-vdW-DF2's lattice (a = 12.064, b = 4.085, c = 6.914 Å), and is 11.3 Å thick, with its lowest 70% of atoms held and Al and Cu outermost. That cell is monoclinic, with β = 124.9°. In rev-vdW-DF2 it had the lowest surface energy of 43 endings of 6 low-index faces that aren't polar, each in its smallest cell, at chemical potentials midway between those of the film's equilibria with its two neighbouring solids. In rev-vdW-DF2's tests of this slab with Cl, CO and an adatom, a finer k-mesh than the energies' moved an energy of adsorption by up to 0.02 eV (1.6%), a wider cell (where the site was the same) by 0.01 eV (1.1%), and more held layers by 0.05 eV (3.6%), where the percentages are of those energies' mean size. The film is taken to be this form of the crystal, though it may grow in another, or be amorphous.", "method": "Plane-wave PAW DFT in our DFT code. rev-vdW-DF2 made the structures and vibrations, from starts that learned potentials proposed, and r²SCAN+rVV10, optB88-vdW and RPBE are single points on those structures. optB88-vdW is close kin to rev-vdW-DF2, so their agreement shows little, and RPBE has no dispersion, so it binds large fragments too weakly. A star marks what is adsorbed. Each fragment is alone in its cell on a clean face, where a film that grows is crowded and rough. Energies are electronic, with no zero-point energy unless they say so. The slab is Al72Cu66, with its lowest 96 atoms held, in a cell of 1.48 nm² by 32.5 Å, with a dipole correction. Its k-mesh is 2×2 shifted for structures and 3×3 shifted for energies, which are extrapolated from a Gaussian smearing of 0.2 eV. Each energy had a search for lower electronic states. rev-vdW-DF2's also tested for a magnet, and the other methods have spin only where it found one. Wavenumbers are with the slab held still, so by the reduced mass the stretch of a bond to one of its atoms is too low, by up to about half where that atom is much the lighter. Reactants and products are each at their lowest found, and apart, from runs that aren't among those timed here. For a metal complex that any cycle doses, a whole silane, H2, O2, O3 and N2O, that is only among the forms in which it lands from the gas. Free molecules and solids were relaxed in rev-vdW-DF2 too, in cells and meshes of their own, and each method has one cutoff for them and the slab. Atoms count as bonded within 1.22 times the sum of their covalent radii plus 0.1 Å, and hollows of different stacking aren't told apart.", "search": "The learned potential PET-MAD began 18 scans and 40 guesses with the bonds half made, and refined the lowest, which it also tried at 24 other places. Another learned potential climbed from 32 copies of the lowest tops. A second search began from a low pose of Cu(hfac)(cod)* that DFT had relaxed. DFT tried 5 of the lowest paths, and a lower one may exist. Moves between sites and conformers are taken to be faster than the step. One calculator jumped between all these structures, which is the likely cause of any warning on its trajectory's energy.", "known_errors": ["Against 15 barriers of small molecules on Ru, Rh, Ir and NiAl, derived from measurements (three are those of functionals that match molecular beams, one of them RPBE), the mean absolute error was 0.41 eV (46% of the mean size) in rev-vdW-DF2, 0.50 (55%) in r²SCAN+rVV10, 0.35 (39%) in optB88-vdW and 0.16 (18%) in RPBE. On average rev-vdW-DF2 put the 7 from the gas 0.56 eV (77%) too low, the 5 splittings on the surface 0.29 eV (31%) too low and the 3 recombinations 0.28 eV (22%) too high. In rev-vdW-DF2, 29 differences between them of over 0.2 eV (0.87 on average) were 58% off, and 86% had the right sign. So rev-vdW-DF2 missed our pass mark (0.2 eV and 25%, with differences under 50% off and 85% right in sign). RPBE met it. Trends between faces are barely tested. No measured case had a halogen, a precursor or a large ligand, or was on Mo or a silicide.", "In all 26 whole reactions that were checked against tabulated enthalpies (of metal halides, carbonyls and RuO₄), all four methods put the way from the gaseous precursor to the film too far uphill, by a mean 1.6 to 1.9 eV a molecule (47% to 57% of the mean size). Their spread doesn't show this error, and how it's shared among the steps is unknown.", "A random 162 steps were searched again on PET-MAD alone, about three times as hard and from another seed. In rev-vdW-DF2 its top was over 0.1 eV lower (about 14% of a typical barrier) in 24, and that much higher in 11. Only 10 of the lower ones were converged saddles that lead to the products, and those were at most 0.5 eV lower.", "As a test of the program alone, VASP made r²SCAN+rVV10 single points on the same structures for 1099 steps of smaller fragments without spin. Its barriers differed from our DFT code's by a mean 0.004 eV (0.6% of their mean size), and by at most 0.03."], "outcome": "The top is a saddle that was converged on DFT's forces, with a negative curvature along its mode. DFT relaxations from its two sides gave the structures before and after it. Those could stop at 0.05 eV/Å, so either may be a shelf and no true minimum.", "top_above_the_reactants_eV": {"rev-vdW-DF2": 2.42, "r²SCAN+rVV10": 2.48, "optB88-vdW": 2.53, "RPBE": 2.79, "range": "0.37 eV, 14% of their mean size (0.11 eV without RPBE)"}, "top_above_the_free_molecule_eV": {"rev-vdW-DF2": -0.84, "r²SCAN+rVV10": -1.08, "optB88-vdW": -1.1, "RPBE": 1.67, "range": "2.77 eV, 236% of their mean size (0.26 eV without RPBE)", "signs": "differ, but only by RPBE's"}, "reaction_energy_eV": {"rev-vdW-DF2": 0.8, "r²SCAN+rVV10": 0.95, "optB88-vdW": 0.78, "RPBE": 0.67, "range": "0.28 eV, 35% of their mean size (0.17 eV without RPBE)", "signs": "agree"}, "rates": {"about": "By transition-state theory, at kT/h over the highest in free energy of the top and the two sides, with no tunnelling, diffusion or count of equivalent paths. Where two fragments meet, a constant is per site, and is to be multiplied by both coverages. The adsorbate's atoms vibrate harmonically on a rigid slab, with imaginary modes and those under 50 cm⁻¹ raised to that, which understates the entropy of what is loosely bound.", "°C": [200, 300, 400], "forward": {"rev-vdW-DF2_zero_point_change_to_the_top_eV": -0.26, "rev-vdW-DF2_prefactor_over_the_top_at_300_°C_per_s": "1.1e+13", "log10_rate_constant_per_s": {"rev-vdW-DF2": [-10.1, -6.0, -3.1], "r²SCAN+rVV10": [-10.7, -6.5, -3.5], "optB88-vdW": [-11.3, -7.0, -3.9], "RPBE": [-14.1, -9.3, -5.9], "range": [4.0, 3.3, 2.8], "range_without_RPBE": [1.2, 1.0, 0.8]}}, "backward": {"rev-vdW-DF2_zero_point_change_to_the_top_eV": -0.11, "rev-vdW-DF2_prefactor_over_the_top_at_300_°C_per_s": "1.4e+12", "log10_rate_constant_per_s": {"rev-vdW-DF2": [-4.0, -1.1, 0.9], "r²SCAN+rVV10": [-3.0, -0.3, 1.6], "optB88-vdW": [-5.3, -2.3, -0.1], "RPBE": [-9.3, -5.5, -2.9], "range": [6.3, 5.2, 4.5], "range_without_RPBE": [2.3, 2.0, 1.7]}}, "from_the_gas": {"about": "Of an ideal gas that is trapped at every collision, and then either leaves or takes this step, on 15 sites a nm².", "collisions_per_site_and_s_at_10_Pa": [4100.0, 3800.0, 3500.0], "log10_chance_per_collision": {"rev-vdW-DF2": [0.0, 0.0, 0.0], "r²SCAN+rVV10": [0.0, 0.0, 0.0], "optB88-vdW": [0.0, 0.0, 0.0], "RPBE": [-22.2, -19.3, -17.3], "range": [22.2, 19.3, 17.3], "range_without_RPBE": [0.0, 0.0, 0.0]}}}, "in_rev-vdW-DF2": {"apart": {"Cu(hfac)(cod)*": "Cu to 1 Al; O to 1 Al (×2); C to 1 Al", "Cu(CF3C(O)CC(CF3)O)(cod)*": "Cu to 1 Al and 1 Cu; C to 1 Al; O to 1 Al", "H*": "H to 1 Al"}, "along_the_path": {"before": {"eV_against_the_top_on_the_structures_mesh": -2.4, "parting_C24–H25_Å": 1.09, "bonded": "Cu to 1 Al; O to 1 Al (×2); C to 1 Al"}, "top": {"eV_against_the_top_on_the_structures_mesh": 0.0, "parting_C24–H25_Å": 1.8, "bonded": "O to 1 Al (×2); C to 1 Cu; C to 1 Al (×2); H to 1 Al"}, "after": {"eV_against_the_top_on_the_structures_mesh": -0.81, "parting_C24–H25_Å": 3.03, "bonded": "O to 1 Al (×2); C to 1 Al and 1 Cu; C to 1 Al; H to 1 Al and 1 Cu"}}, "at_the_top": {"bonds_to_the_slab_Å": {"O22–Al(s)": [1.84], "C23–Cu(s)": [2.13], "C24–Al(s)": [2.28], "H25–Al(s)": [1.87], "C26–Al(s)": [2.27], "O27–Al(s)": [1.86]}, "own_bonds_Å": {"Cu1–C2": 2.04, "Cu1–C4": 2.04, "C2–C4": 1.39, "C4–C6": 1.51, "C6–C9": 1.55, "C9–C12": 1.5, "C12–C14": 1.35, "C14–C16": 1.51, "C2–C19": 1.52, "C16–C19": 1.55, "Cu1–O22": 2.0, "O22–C23": 1.46, "C23–C24": 1.42, "C24–C26": 1.39, "Cu1–O27": 2.06, "C26–O27": 1.42, "C26–C28": 1.52, "C28–F29": 1.34, "C28–F30": 1.39, "C28–F31": 1.37, "C23–C32": 1.51, "C32–F33": 1.37, "C32–F34": 1.38, "C32–F35": 1.36}, "bader_charge_e": -2.43, "bader_charges_e": {"Cu1": 0.69, "C2": -0.11, "C4": -0.11, "C6": 0.05, "C9": 0.05, "C12": -0.06, "C14": -0.08, "C16": 0.04, "C19": 0.06, "O22": -1.25, "C23": 0.29, "C24": -0.26, "C26": 0.18, "O27": -1.28, "C28": 1.67, "F29": -0.65, "F30": -0.67, "F31": -0.62, "C32": 1.67, "F33": -0.63, "F34": -0.66, "F35": -0.65}, "work_function_eV": {"clean": 4.1, "with_it": 3.88}, "d_band_centre_of_the_bonded_atoms_when_clean_eV": -3.42, "largest_move_of_a_slab_atom_Å": 0.48, "wavenumbers_cm-1": "1159i 31 40 42 44 53 59 63 65 75 84 95 102 109 120 151 169 175 191 207 211 250 266 283 291 314 321 334 377 393 411 421 447 455 472 480 506 519 529 549 558 578 603 650 664 669 677 713 719 737 740 766 798 810 847 859 885 891 926 931 966 970 975 988 994 996 1041 1063 1065 1073 1103 1121 1141 1164 1164 1176 1212 1213 1222 1255 1291 1299 1326 1334 1352 1388 1404 1416 1425 1438 1470 1505 1619 2906 2916 2919 2936 2943 2957 2963 2970 2993 3017 3067 3095", "structure_Å": "Cu1 0.00 0.00 2.79; C2 -1.31 -1.47 3.33; H3 -1.97 -1.53 2.46; C4 -0.04 -2.00 3.17; H5 0.19 -2.42 2.17; C6 0.97 -2.40 4.22; H7 1.97 -2.32 3.77; H8 0.83 -3.47 4.46; C9 0.92 -1.57 5.52; H10 1.82 -1.80 6.10; H11 0.06 -1.88 6.14; C12 0.87 -0.09 5.25; H13 1.84 0.40 5.15; C14 -0.24 0.67 5.12; H15 -0.09 1.74 4.99; C16 -1.68 0.22 5.24; H17 -2.00 0.26 6.29; H18 -2.29 0.97 4.72; C19 -2.00 -1.17 4.65; H20 -3.09 -1.22 4.49; H21 -1.77 -1.96 5.38; O22 1.71 0.58 1.93; C23 2.07 2.00 1.91; C24 1.07 2.99 2.12; H25 1.45 4.59 1.38; C26 -0.31 2.83 2.01; O27 -0.98 1.59 1.91; C28 -1.16 3.84 2.77; F29 -0.62 5.06 2.85; F30 -2.43 4.02 2.22; F31 -1.41 3.42 4.04; C32 3.30 2.21 2.77; F33 3.07 2.00 4.10; F34 4.33 1.36 2.46; F35 3.79 3.47 2.67; Al(s) 1.89 -0.02 0.20; Cu(s) 2.60 2.38 -0.11; Al(s) 0.40 3.75 0.07; Al(s) -1.59 1.04 0.24"}}, "notes": ["Cu(hfac)(cod)* is taken as it lands from the gas, with no full bond from its Cu to the slab. A form with one may be much lower, and may be the one in which it lands on another face.", "Whatever has over nine atoms other than H is in a wider cell than the rest. Each energy is taken against its own cell's clean slab."], "doubts": ["Some of these results are doubtful; see the notes after them."], "notes_on_the_results": {"doubts": ["On PET-MAD the molecule broke as it landed in 25 of 112 tries, so it probably also has a faster way to split than this one."]}, "run_times": ["a search for a fragment's poses with the learned potential PET-MAD (173 atoms): 3,323 s on 16 vCPUs (Intel Xeon).", "a search for a step's saddles with the learned potential PET-MAD, 2 runs (173 atoms): 2,458 to 4,818 s each on 16 vCPUs (AMD EPYC).", "rev-vdW-DF2 search for a saddle and its ends in our DFT code, with the learned potential PET-MAD choosing the steps, 3 runs (173 atoms): 1,036 to 14,362 s each on 16 vCPUs (AMD EPYC, Intel Xeon).", "rev-vdW-DF2 relaxation of a slab in our DFT code (138 atoms): 83 s on 16 vCPUs (AMD EPYC).", "rev-vdW-DF2 single point on a slab in our DFT code, with a search for lower electronic states, 2 runs (138 atoms): 90 to 784 s each on 16 vCPUs (AMD EPYC).", "r²SCAN+rVV10 single point on a slab in our DFT code, with a search for lower electronic states, 2 runs (138 to 173 atoms): 339 to 1,428 s each on 16 vCPUs (AMD EPYC, Intel Xeon).", "optB88-vdW single point on a slab in our DFT code, with a search for lower electronic states, 2 runs (138 to 173 atoms): 152 to 307 s each on 16 vCPUs (AMD EPYC, Intel Xeon).", "RPBE single point on a slab in our DFT code, with a search for lower electronic states, 2 runs (138 to 173 atoms): 117 to 160 s each on 16 vCPUs (AMD EPYC, Intel Xeon).", "searches for saddles and their ends with a learned potential, and not DFT (173 atoms): 38 s on one shared H100.", "a run of our DFT code that needed more memory (173 atoms): 438 s on 16 vCPUs (Intel Xeon).", "rev-vdW-DF2 single point on a slab in our DFT code, with a search for lower electronic states (173 atoms): 483 s on 32 vCPUs (AMD EPYC).", "rev-vdW-DF2 force constants of an adsorbate by finite differences in our DFT code, 6 runs (173 atoms): 1,114 to 3,172 s each on 16 vCPUs (AMD EPYC, Intel Xeon)."]}